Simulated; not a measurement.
{"material": "P-62m Pd₂Si(0001) on P6/mmm LaGa₂(0001)", "family": "joints between two conductors", "design": {"substrate": "LaGa2", "film": "Pd2Si", "fit": 1}, "method": "One abrupt interface between two stoichiometric slabs in vacuum, at 0 K, with the film strained to the substrate. Indices are on the axes of each space group's standard setting. Each crystal was relaxed beforehand in r²SCAN+rVV10 in VASP. The learned potential PET-MAD ranked its faces and endings, and with D3 chose the arrangement, and but for magnetic metals and some other magnets set the film's thinning and inner displacements and each slab's far face, which DFT holds as they are. r²SCAN+rVV10 in our DFT code (PAW, 480 eV, dipole correction) relaxed up to 6 Å on each side of the interface, and the same atoms of each slab alone, for up to three pairs of endings. The values are those of the pair with the highest work of separation less the cost of its two cuts, which is the potential's less what the bare slabs gain in DFT.", "check_against_measurements": {"summary": "The works were compared with published values for 30 pairs. The 6 pairs of solid elements, whose values rest on estimated surface energies, were 0.27 J/m² off (root mean square), but the 24 of a metal on a carbide, nitride or boride, mostly measured as liquid drops and then raised by 28% (the median by which the solid metals' calculated surface energies exceed their liquids' measured surface tensions), were 1.3 J/m² too high on average, and their differences hardly beat predicting none (1.15 against 1.26 J/m²). The work functions of 41 faces, nearly all of elements, were 0.31 eV off, and 0.11 eV too low on average. Works between other compounds, and the distance, are unchecked. About a fifth of the library was added after this comparison: most of its magnets, ordered alloys and semimetals, every crystal of over 24 atoms, and those with Pr, Nd or a noble gas.", "properties": {"work of separation": {"bar": "missed, with an error in a change of 1.18 J/m², against a bar of 0.45 and 1.44 for predicting no change", "least_change_taken_as_resolved": "1.45 J/m²"}, "contact potential": {"bar": "missed, with an error in a change of 0.41 eV, against a bar of 0.30 and 0.82 for predicting no change", "least_change_taken_as_resolved": "0.45 eV"}}}, "warnings": ["Nothing tests how far the two crystals would react in time, or whether this interface could be grown. Other faces, endings or oxygen contents can give very different values."], "caution": "Some of these results are doubtful; see the notes after them.", "substrate": {"formula": "LaGa2", "space_group": "P6/mmm", "lattice_lengths_A": [4.283, 4.283, 4.457], "face": "(0001)", "cells_in_the_ending": 1, "outer_planes_before_relaxing": "La, Ga₂ at 2.2 Å", "on_the_relaxed_bare_face": "each element's outermost atom lies at a depth of 0.0 Å for La and 1.9 Å for Ga", "bare_work_function_eV": 3.44}, "film": {"formula": "Pd2Si", "space_group": "P-62m", "lattice_lengths_A": [6.466, 6.466, 3.492], "face": "(0001)", "cells_in_the_ending": 1, "outer_planes_before_relaxing": "Pd₃Si, Pd₃Si₂ at 1.7 Å", "on_the_relaxed_bare_face": "each element's outermost atom lies at a depth of 0.0 Å for Si and 0.1 Å for Pd", "note": "The lattice lengths are the unstrained crystal's, and the bare levels the strained film's.", "bare_work_function_eV": 4.68}, "fit": "3 cells of Pd₂Si(0001) on 7 of LaGa₂(0001), with [1-100] along [5-4-10], in 111.2 Å² and 171 atoms; the film is strained by +1.2% and +1.2% in the plane and −2.1% along its normal", "values": {"work_of_separation_J_per_m2": 2.68, "shortest_distance_across_A": 2.77, "contact_potential_eV": 1.24}, "standard_errors": {}, "definitions": {"work_of_separation_J_per_m2": "The energy to part the interface into two relaxed slabs, with the film still strained.", "shortest_distance_across_A": "The shortest distance between an atom of the substrate and one of the film.", "contact_potential_eV": "The film's work function less the substrate's, on the bare faces that join."}, "search": ["the learned potential PET-MAD, with D3's dispersion, relaxed 32 placings of 4 pairs of endings, and has a work of separation of 2.84 J/m² for this one", "LaGa₂ ends, before relaxing and in one cell of its face, in La, Ga₂ at 2.2 Å", "Pd₂Si ends, before relaxing and in one cell of its face, in Pd₃Si, Pd₃Si₂ at 1.7 Å"], "other_endings": ["in the same DFT with Pd₂Si ending in Pd₃Si₂, Pd₃Si at 1.7 Å, which ranks 0.14 J/m² behind: contact potential +1.08 eV and work of separation 2.53 J/m², with a bare work function of 4.52 eV for Pd₂Si and Pd–La nearest across (its joined cell's furthest atom, of Si, moved 0.70 Å)", "in the same DFT with LaGa₂ ending in Ga₂, La at 2.2 Å, which ranks 0.14 J/m² behind: contact potential +0.34 eV and work of separation 2.54 J/m², with a bare work function of 4.34 eV for LaGa₂ and Pd–Ga nearest across (its joined cell's furthest atom, of Ga, moved 0.39 Å)"], "bonding": "shortest distance across 2.77 Å (Pd–La, the film's atom first); contacts within 1.17 times their covalent radii and 0.7 Å of both atoms' shortest: Pd–La 16.2 per nm² at 2.77–3.56 Å, Si–La 6.3 per nm² at 2.85–3.26 Å", "structure": {"cell_A": [[-2.142, 11.128, 0.0], [-8.566, -7.419, 0.0], [0.0, 0.0, 38.4]], "symbols": "Ga Ga La Ga Ga La Ga Ga La Ga Ga La Ga Ga La Ga Ga La Ga Ga La Ga Ga La Ga Ga La Ga Ga La Ga Ga La Ga Ga La Ga Ga La Ga Ga La Ga Ga La Ga Ga La Ga Ga La Ga Ga La Ga Ga La Ga Ga La Ga Ga La Pd Pd Pd Si Si Pd Pd Pd Si Pd Pd Pd Si Si Pd Pd Pd Si Pd Pd Pd Si Si Pd Pd Pd Si Pd Pd Pd Si Si Pd Pd Pd Si Pd Pd Pd Si Si Pd Pd Pd Si Pd Pd Pd Si Si Pd Pd Pd Si Pd Pd Pd Si Si Pd Pd Pd Si Pd Pd Pd Si Si Pd Pd Pd Si Pd Pd Pd Si Si Pd Pd Pd Si Pd Pd Pd Si Si Pd Pd Pd Si Pd Pd Pd Si Si Pd Pd Pd Si Pd Pd Pd Si Si Pd Pd Pd Si", "substrate_atoms": 63, "positions_from_the_learned_potential_A": [[-6.42, -1.25, 6.85], [-4.28, -2.48, 6.85], [-6.42, -3.71, 8.75], [-6.42, -1.24, 10.92], [-4.28, -2.47, 10.92], [-6.42, -3.66, 13.09], [-6.43, -1.21, 15.24], [-4.27, -2.41, 15.44], [-6.29, -3.79, 17.38], [-8.56, 2.46, 6.85], [-6.42, 1.23, 6.85], [-8.56, -0.0, 8.75], [-8.57, 2.47, 10.92], [-6.42, 1.24, 10.92], [-8.55, -0.03, 13.13], [-8.55, 2.43, 15.04], [-6.47, 1.22, 15.6], [-8.69, -0.14, 17.85], [-4.28, 2.46, 6.85], [-2.14, 1.23, 6.85], [-4.28, -0.0, 8.75], [-4.28, 2.47, 10.92], [-2.14, 1.24, 10.92], [-4.29, 0.01, 13.14], [-4.34, 2.46, 15.15], [-2.19, 1.25, 15.44], [-4.33, 0.19, 17.74], [-6.42, 6.17, 6.85], [-4.28, 4.94, 6.85], [-6.42, 3.71, 8.75], [-6.42, 6.18, 10.92], [-4.28, 4.95, 10.92], [-6.4, 3.7, 13.09], [-6.38, 6.22, 15.04], [-4.27, 4.93, 15.42], [-6.53, 3.86, 17.45], [-8.56, -4.95, 6.85], [-8.56, 4.94, 6.85], [-10.7, 3.71, 8.75], [-8.57, -4.95, 10.92], [-8.57, 4.95, 10.92], [-0.01, 0.0, 13.06], [-8.59, -4.91, 15.11], [-8.55, 4.97, 15.17], [-10.62, 3.7, 17.12], [-2.14, 6.17, 6.85], [-8.56, -2.48, 6.85], [-2.14, 3.71, 8.75], [-2.14, 6.18, 10.92], [-8.57, -2.47, 10.92], [-2.14, 3.71, 13.11], [-2.12, 6.14, 15.15], [-8.56, -2.46, 15.55], [-2.18, 3.66, 17.59], [-2.14, -1.25, 6.85], [-2.14, 8.65, 6.85], [-4.28, 7.42, 8.75], [-2.14, -1.24, 10.92], [-2.14, 8.66, 10.92], [-4.25, 7.43, 13.11], [-2.14, -1.24, 15.13], [-2.11, 8.59, 15.44], [-4.24, 7.41, 17.55], [-2.06, -0.42, 31.55], [-6.09, 0.42, 31.55], [-3.35, 3.49, 31.55], [-0.98, 3.64, 31.26], [-3.83, 1.17, 31.26], [-2.06, 5.35, 29.86], [-5.38, 2.49, 29.86], [-1.92, 1.84, 29.86], [-4.55, 4.87, 29.99], [-1.96, -0.39, 28.18], [-6.12, 0.33, 28.18], [-3.41, 3.56, 28.18], [-0.98, 3.64, 28.12], [-3.83, 1.17, 28.11], [-2.01, 5.36, 26.48], [-5.4, 2.44, 26.48], [-1.95, 1.88, 26.48], [-4.54, 4.88, 26.48], [-1.96, -0.4, 24.77], [-6.12, 0.33, 24.77], [-3.41, 3.56, 24.77], [-0.98, 3.64, 24.77], [-3.83, 1.16, 24.77], [-1.96, 5.48, 23.01], [-5.24, 2.37, 23.03], [-2.06, 1.86, 23.09], [-4.54, 4.87, 23.05], [-2.09, -0.46, 21.44], [-6.03, 0.29, 21.1], [-3.31, 3.69, 21.35], [-0.96, 3.8, 21.27], [-3.78, 1.21, 21.33], [-2.11, 5.7, 19.64], [-4.85, 2.44, 19.52], [-1.89, 1.81, 19.81], [-4.5, 4.93, 19.5], [-6.34, 4.53, 31.55], [-8.23, -5.76, 31.55], [-5.49, -2.69, 31.55], [-3.12, -2.54, 31.26], [-5.97, -5.01, 31.26], [-4.2, -0.83, 29.86], [-7.52, -3.7, 29.86], [-6.2, 6.79, 29.86], [-6.69, -1.31, 29.99], [-6.25, 4.55, 28.18], [-8.26, -5.85, 28.18], [-5.55, -2.62, 28.18], [-3.12, -2.54, 28.12], [-5.97, -5.02, 28.11], [-4.15, -0.83, 26.48], [-7.54, -3.74, 26.48], [-6.23, 6.83, 26.48], [-6.69, -1.31, 26.48], [-6.25, 4.55, 24.77], [-8.26, -5.85, 24.77], [-5.55, -2.62, 24.77], [-3.12, -2.54, 24.77], [-5.97, -5.02, 24.77], [-4.23, -0.77, 23.09], [-7.64, -3.63, 23.07], [-6.29, 6.73, 23.09], [-6.71, -1.27, 23.0], [-6.22, 4.4, 21.31], [-8.34, -5.8, 21.58], [-5.54, -2.68, 21.42], [-3.14, -2.58, 21.67], [-5.99, -5.08, 21.44], [-3.81, -1.96, 19.42], [-7.57, -3.81, 19.85], [-6.48, 6.47, 19.58], [-6.38, -1.52, 19.47], [-8.48, -1.65, 31.55], [-3.95, 6.6, 31.55], [-9.78, 2.26, 31.55], [-7.4, 2.4, 31.26], [-1.69, 7.35, 31.26], [-8.49, 4.12, 29.86], [-3.24, 8.67, 29.86], [-8.34, 0.61, 29.86], [-0.26, -0.07, 29.99], [-8.39, -1.63, 28.18], [-3.98, 6.51, 28.18], [-9.84, 2.33, 28.18], [-7.4, 2.4, 28.12], [-1.69, 7.35, 28.11], [-8.44, 4.12, 26.48], [-3.26, 8.62, 26.48], [-8.37, 0.65, 26.48], [-0.26, -0.07, 26.48], [-8.39, -1.64, 24.77], [-3.98, 6.52, 24.77], [-9.84, 2.33, 24.77], [-7.4, 2.4, 24.77], [-1.69, 7.35, 24.77], [-8.42, 4.16, 23.09], [-3.14, 8.59, 23.05], [-8.37, 0.57, 23.04], [-0.27, -0.12, 23.07], [-8.31, -1.48, 21.11], [-4.07, 6.55, 21.35], [-9.65, 2.34, 21.36], [-7.28, 2.32, 21.71], [-1.67, 7.42, 21.3], [-8.7, 4.52, 19.6], [-3.12, 8.75, 19.8], [-7.56, 1.98, 19.37], [-0.29, -0.02, 19.89]], "relaxed_positions_A": [[-6.42, -1.25, 6.85], [-4.28, -2.48, 6.85], [-6.42, -3.71, 8.75], [-6.42, -1.24, 10.92], [-4.28, -2.47, 10.92], [-6.43, -3.68, 13.13], [-6.42, -1.21, 15.39], [-4.27, -2.43, 15.4], [-6.31, -3.78, 17.5], [-8.56, 2.46, 6.85], [-6.42, 1.23, 6.85], [-8.56, -0.0, 8.75], [-8.57, 2.47, 10.92], [-6.42, 1.24, 10.92], [-8.57, -0.01, 13.16], [-8.55, 2.44, 15.28], [-6.43, 1.23, 15.46], [-8.66, -0.09, 18.04], [-4.28, 2.46, 6.85], [-2.14, 1.23, 6.85], [-4.28, -0.0, 8.75], [-4.28, 2.47, 10.92], [-2.14, 1.24, 10.92], [-4.28, 0.01, 13.16], [-4.31, 2.47, 15.32], [-2.17, 1.26, 15.5], [-4.28, 0.13, 17.88], [-6.42, 6.17, 6.85], [-4.28, 4.94, 6.85], [-6.42, 3.71, 8.75], [-6.42, 6.18, 10.92], [-4.28, 4.95, 10.92], [-6.41, 3.7, 13.13], [-6.39, 6.22, 15.25], [-4.28, 4.93, 15.41], [-6.53, 3.85, 17.6], [-8.56, -4.95, 6.85], [-8.56, 4.94, 6.85], [-10.7, 3.71, 8.75], [-8.57, -4.95, 10.92], [-8.57, 4.95, 10.92], [-0.0, -0.0, 13.12], [-8.57, -4.91, 15.27], [-8.55, 4.96, 15.28], [-10.63, 3.73, 17.31], [-2.14, 6.17, 6.85], [-8.56, -2.48, 6.85], [-2.14, 3.71, 8.75], [-2.14, 6.18, 10.92], [-8.57, -2.47, 10.92], [-2.14, 3.72, 13.16], [-2.13, 6.15, 15.38], [-8.56, -2.46, 15.5], [-2.19, 3.68, 17.72], [-2.14, -1.25, 6.85], [-2.14, 8.65, 6.85], [-4.28, 7.42, 8.75], [-2.14, -1.24, 10.92], [-2.14, 8.66, 10.92], [-4.26, 7.43, 13.14], [-2.13, -1.24, 15.3], [-2.12, 8.61, 15.48], [-4.3, 7.37, 17.63], [-2.08, -0.44, 31.71], [-6.11, 0.4, 31.71], [-3.38, 3.47, 31.71], [-1.0, 3.61, 31.43], [-3.86, 1.14, 31.43], [-2.08, 5.33, 30.02], [-5.4, 2.46, 30.02], [-1.94, 1.82, 30.03], [-4.57, 4.85, 30.15], [-1.99, -0.42, 28.34], [-6.14, 0.3, 28.35], [-3.44, 3.54, 28.35], [-1.0, 3.62, 28.29], [-3.86, 1.14, 28.28], [-2.03, 5.33, 26.64], [-5.42, 2.42, 26.65], [-1.97, 1.86, 26.65], [-4.57, 4.85, 26.65], [-1.99, -0.42, 24.94], [-6.14, 0.31, 24.94], [-3.43, 3.54, 24.94], [-1.0, 3.61, 24.94], [-3.86, 1.14, 24.94], [-2.0, 5.46, 23.13], [-5.23, 2.35, 23.17], [-2.12, 1.8, 23.22], [-4.55, 4.84, 23.18], [-2.16, -0.51, 21.57], [-6.04, 0.26, 21.26], [-3.36, 3.68, 21.44], [-1.01, 3.79, 21.38], [-3.81, 1.21, 21.46], [-2.14, 5.71, 19.8], [-4.9, 2.4, 19.64], [-1.9, 1.77, 19.96], [-4.53, 4.93, 19.62], [-6.37, 4.5, 31.71], [-8.25, -5.79, 31.71], [-5.52, -2.71, 31.71], [-3.14, -2.57, 31.43], [-6.0, -5.04, 31.43], [-4.23, -0.85, 30.02], [-7.54, -3.72, 30.02], [-6.23, 6.76, 30.03], [-6.71, -1.33, 30.15], [-6.27, 4.53, 28.34], [-8.28, -5.88, 28.35], [-5.58, -2.64, 28.35], [-3.14, -2.57, 28.29], [-6.0, -5.04, 28.28], [-4.18, -0.85, 26.64], [-7.57, -3.77, 26.65], [-6.25, 6.8, 26.65], [-6.71, -1.33, 26.65], [-6.27, 4.52, 24.94], [-8.29, -5.87, 24.94], [-5.58, -2.64, 24.94], [-3.14, -2.57, 24.94], [-6.0, -5.04, 24.94], [-4.27, -0.81, 23.26], [-7.67, -3.65, 23.23], [-6.32, 6.68, 23.24], [-6.74, -1.31, 23.16], [-6.25, 4.38, 21.44], [-8.35, -5.8, 21.73], [-5.56, -2.71, 21.58], [-3.18, -2.63, 21.91], [-6.02, -5.11, 21.59], [-3.73, -2.02, 19.61], [-7.56, -3.83, 19.99], [-6.58, 6.44, 19.7], [-6.34, -1.55, 19.63], [-8.51, -1.68, 31.71], [-3.97, 6.58, 31.71], [-9.8, 2.23, 31.71], [-7.43, 2.38, 31.43], [-1.72, 7.33, 31.43], [-8.51, 4.09, 30.02], [-3.26, 8.64, 30.02], [-8.37, 0.58, 30.03], [-0.29, -0.1, 30.15], [-8.41, -1.65, 28.34], [-4.0, 6.49, 28.35], [-9.86, 2.3, 28.35], [-7.42, 2.38, 28.29], [-1.72, 7.32, 28.28], [-8.46, 4.09, 26.64], [-3.28, 8.6, 26.65], [-8.4, 0.62, 26.65], [-0.29, -0.1, 26.65], [-8.41, -1.66, 24.94], [-4.0, 6.49, 24.94], [-9.86, 2.3, 24.94], [-7.43, 2.38, 24.94], [-1.71, 7.32, 24.94], [-8.45, 4.15, 23.25], [-3.15, 8.57, 23.19], [-8.39, 0.52, 23.2], [-0.31, -0.13, 23.2], [-8.32, -1.53, 21.25], [-4.12, 6.54, 21.48], [-9.65, 2.31, 21.54], [-7.29, 2.31, 21.92], [-1.67, 7.38, 21.47], [-8.78, 4.43, 19.76], [-3.07, 8.71, 19.94], [-7.6, 1.95, 19.57], [-0.35, -0.07, 20.12]], "largest_force_eV_per_A": 0.055}, "notes_on_the_results": {"warnings": ["The joined cell has rearranged, moving an atom of Pd in Pd₂Si by 1.6 Å, and another search could end elsewhere."]}, "run_times": ["structure search with the learned potential PET-MAD and D3 (171 atoms): 288 s on 16 vCPUs (AMD EPYC).", "r²SCAN+rVV10 relaxation of a slab in our DFT code, 4 runs (108 to 171 atoms): 114 to 1,205 s each on 16 vCPUs (Intel Xeon).", "r²SCAN+rVV10 single point of a slab in our DFT code, 2 runs (171 atoms): 314 to 463 s each on 60 vCPUs (Intel Xeon).", "r²SCAN+rVV10 relaxation of a slab in our DFT code, 3 runs (63 to 171 atoms): 426 to 4,665 s each on 16 vCPUs (Intel Xeon).", "r²SCAN+rVV10 single point of a slab in our DFT code, 2 runs (63 atoms): 582 to 644 s each on 16 vCPUs (AMD EPYC, Intel Xeon).", "r²SCAN+rVV10 single point of a slab in our DFT code, 2 runs (108 atoms): 159 to 309 s each on 16 vCPUs (Intel Xeon).", "r²SCAN+rVV10 single point of a slab in our DFT code (171 atoms): 1,278 s on 60 vCPUs (Intel Xeon)."]}